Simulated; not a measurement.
{"formula": "Mg2RhAu5", "space_group": "Pbam", "property": "optical response and colour of a metal", "method": {"name": "r²SCAN", "program": "dft", "known_error": "In our tests on 21 metals, its reflectance near 633 nm missed the measured one by 4 percentage points in the median, but by 19 to 28 in copper, TiN and AuAl₂, and in an earlier test by 38 in VN."}, "notes": ["The spectrum is that of independent particles, without local fields or spin–orbit coupling. The free electrons' damping isn't calculated, but taken as 0.1 eV. The transitions between bands are smeared by 0.1 eV, and their lifetimes, which would smooth peaks and dips, are left out.", "A reflectance is a flat surface's at normal incidence, and the colour is that of its mirror reflection in daylight. They and ε are means over polarisations. The film is free-standing and has that mean ε, and the sunlight is AM1.5G. The sphere is far smaller than the wavelength, and a value for a range is a mean over photon energy.", "r²SCAN puts the filled d bands of Au too high, so any transitions from them begin too low, in a true metal by some tenths of an eV.", "The lowest plasmon is taken as the first energy at which ε₁ rises through zero with an ε₂ under 2, or under 5 if that zero is sharp."], "values": {"unscreened_plasma_energy_of_free_electrons_eV": 4.09, "least_unscreened_plasma_energy_over_polarisations_eV": 3.77, "polarisation_of_plasmon_and_onset": "along c", "lowest_plasmon_eV": null, "interband_onset_eV": null, "reflectance_percent": {"450 nm": 60, "550 nm": 59, "633 nm": 63, "650 nm": 63}, "permittivity_at_633_nm": {"ε1": -7.8, "ε2": 23}, "interband_ε2": {"0.5 eV": 37, "0.75 eV": 71, "1 eV": 72, "1.25 eV": 42, "1.5 eV": 28, "2 eV": 22, "3 eV": 11, "5 eV": 5.3}, "plasmonic_quality_−ε1/ε2_at_633_nm": 0.34, "colour_CIELAB": {"L*": 82, "a*": 3, "b*": 0, "C*": 3}, "sunlight_absorbed_by_an_opaque_piece_percent": 34, "daylight_through_a_10_nm_film_percent": 22, "width_of_hyperbolic_range_eV": 0.0, "absorption_of_a_small_sphere_in_water_um2_per_um3": {"400 to 700 nm": 16, "700 to 1350 nm": 3.8}, "mean_interband_ε2_from_800_to_2500_nm": 54}, "structure": {"cell": {"a": 5.763, "b": 11.462, "c": 4.007}, "sites": [["Mg", "4g", 0.2365, 0.1186, 0], ["Rh", "2b", 0, 0, 0.5], ["Au", "2d", 0, 0.5, 0.5], ["Au", "4g", 0.2488, 0.8765, 0], ["Au", "4h", -0.0042, 0.2484, 0.5]], "relaxed_in": "r²SCAN", "starting_structure": "a guess, made by putting other elements into another crystal's structure, and relaxing or resizing it with learned potentials"}, "ground_state": {"method": "r²SCAN", "program": "dft", "energy_above_hull_meV_per_atom": 0, "magnetic_order": "none"}, "notes_on_the_results": {"notes": ["The free electrons' plasma energy is 4.09 eV (3.8 along a, 3.9 along b and 4.5 along c). The plasmon is given for light polarised along c, where the crystal conducts best. That polarisation's ε₁ first rises through zero at 0.52 eV, but with an ε₂ of 51 that is too damped to count as a plasmon. That polarisation has no plasmon up to 23 eV.", "Up to 8 eV, the mean ε₂ of the transitions between bands has a local peak of 81 at 0.9 eV. For light polarised along c, the ε₂ of the transitions between bands is already over 1 at 0.3 eV, the lowest energy that is looked at, so no onset is given.", "At 633 nm, depending on the polarisation, it reflects 64% along a, 64% along b and 62% along c, a contrast of 2 points.", "The absorption of a small sphere of it in water has no strong, clear peak between 0.5 and 5 eV, but rises to 93 μm² per μm³ by 5 eV. The sphere's plasmon needs ε₁ near −3.5 and a small ε₂.", "From 0.87 eV to 1.01 eV, ε₁ is negative for one polarisation and positive for another. But to count as hyperbolic it has to be larger in size than ε₂ in both, and no such range is 0.05 eV wide. Within that stretch it comes nearest at 0.93 eV, where ε is −4.7 + 67i along a, 15 + 78i along b and −20 + 101i along c."]}, "run_times": {"this_property": ["r²SCAN single point with independent-particle optics (16 atoms, 240 k-points, 120-point k-mesh for the optics, 223 bands, k·p interpolation between the k-points): 3.3 min on 4 vCPUs (AMD EPYC)."]}}